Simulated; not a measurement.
{"formula": "K6TeO6", "space_group": "R-3", "property": "orbital make-up of the electronic states", "method": {"name": "r²SCAN, with Löwdin's projections of the states", "program": "our DFT code", "known_error": "In our tests on 61 crystals, our DFT code and VASP agreed within 0.05 eV on a centre and 1 point on a share nine times in ten, but another choice of orbitals often changes a share by 10 to 60% of itself, and typically moves a centre by 0.1 eV, or by 0.3 for an early metal's d and 0.7 for a metal's p."}, "notes": ["Our DFT code projects the states on free atoms' orbitals, made orthogonal by Löwdin's method, and our own script averages over energy, so counts and shares are approximate.", "A shell's centre is the mean energy of the middle 80% of its filled states, over all its element's atoms, and its marks are the means around their 10% and 90% points. Its count includes its share of the bonds, so a formally empty shell has one too.", "What a shell has below the lowest energy that is counted, as in the 2s bands of N, O and F, is left out, so its count can be short.", "Energies are from the valence-band top, and states are counted down to −12 eV, or −17 for K 3p and Te 5s. A shell may have gaps between its marks, so its centre is a mean and needn't be a level. Weight in a distant band can pull a mark far out, and the centre too.", "The shares of the highest filled and the lowest empty state are means over any states that are degenerate with them. Those within 0.3 eV can differ, since a flatter band nearby can outweigh that state.", "These states are calculated without spin–orbit coupling, which would split Te 5p.", "The remaining notes are on the crystal's structure and ground state.", "The gap in r²SCAN is typically 20 to 30% too narrow, by our tests."], "caution": "Some of these results are doubtful; see the notes after them.", "values": {"filled_shells": {"K 3p": {"electrons_per_atom": 5.9, "centre_eV": -12.82, "lower_mark_eV": -13.3, "upper_mark_eV": -12.5}, "Te 5s": {"electrons_per_atom": 0.8, "centre_eV": -8.39, "lower_mark_eV": -9.1, "upper_mark_eV": -8.3}, "Te 5p": {"electrons_per_atom": 1.3, "centre_eV": -4.2, "lower_mark_eV": -4.3, "upper_mark_eV": -4.2}, "O 2p": {"electrons_per_atom": 5.2, "centre_eV": -1.26, "lower_mark_eV": -3.9, "upper_mark_eV": -0.1}}, "shares_within_0.3_eV_of_the_valence_band_top_percent": {"O 2p": 97, "the rest": 3}, "shares_within_0.3_eV_of_the_conduction_band_bottom_percent": {"O 2p": 12, "Te 5s": 3, "the rest": 85}, "shares_of_the_highest_filled_state_percent": {"O 2p": 97, "the rest": 3}, "shares_of_the_lowest_empty_state_percent": {"O 2p": 9, "Te 5s": 2, "the rest": 89}}, "structure": {"cell": {"a": 10.014, "c": 7.971}, "sites": [["K", "18f", 0.0476, 0.2601, 0.6613], ["Te", "3a", 0, 0, 0], ["O", "18f", 0.0342, 0.1756, 0.1435]], "relaxed_in": "r²SCAN", "starting_structure": "a calculated one, made by putting other elements into a structure from the Materials Project or the Crystallography Open Database and relaxing it with the learned potential PET-OMat"}, "ground_state": {"method": "r²SCAN", "program": "our DFT code", "energy_above_hull_meV_per_atom": 7, "magnetic_order": "none"}, "notes_on_the_results": {"notes": ["The highest energy at which K 3p holds most of the states is −12.40 eV, and the next band begins 3.90 eV above that.", "The rest of the states lies in shells that aren't named, such as most elements' outer s, or in no orbital, as between the atoms. At the conduction-band bottom it is so large that the named shells are a poor description. Most metals' empty p shells aren't projected on, so their neighbours' counts and shares take in part of that weight.", "The remaining notes are on the crystal's structure and ground state.", "The crystal lies 7 meV per atom above another structure of this formula, one built by analogy with a form of K₄Na₂TeO₆, in space group P2_1/c."]}, "run_times": {"this_property": ["Our DFT code, r²SCAN single point with density of states (13 atoms, 5×5×5 k-mesh, 10×10×10 k-mesh for the density of states): 17 s on 16 vCPUs (AMD EPYC)."]}}